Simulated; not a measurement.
{"formula": "PaNi2H6", "space_group": "P6/mmm", "property": "Bader charges", "method": {"name": "r²SCAN, with Bader's analysis of the density", "program": "our DFT code", "known_error": "In our tests on over 100 crystals, our DFT code's and VASP's mean charges of an element differed by 0.01 e in the median, and by about 0.3 e at most, in perchlorates, where our DFT code's match a calculation with all the electrons."}, "notes": ["A Bader charge is not an oxidation state: in a salt it's usually smaller, and in an alloy it also counts how the atoms share the space.", "Our own script averages the atoms' charges, and gives any maximum of the density on a bond between two like atoms of a non-metal or metalloid to those atoms.", "Electrons between the atoms, as in an electride, count as an atom's unless the density has a maximum there.", "The values leave out spin–orbit coupling.", "The remaining notes are on the crystal's structure and ground state.", "Few compounds of Pa have been made, so a missing competing phase is likelier than usual.", "A partly filled 5f shell has several states in r²SCAN, and a calculation can end in one that is up to 0.1 eV per atom above the lowest, with another gap and another ranking of the magnetic orders. In our tests, r²SCAN's volumes for metals with moments on uranium, plutonium or americium ran from 6% too small to 15% too large.", "The ground state's moments on protactinium are the spins alone, without the orbital moments that spin–orbit coupling brings. The real moments on protactinium, and their order, may be quite different, and in many such metals they vanish.", "DFT can miss strong correlation in the 5f bands of protactinium, so the real states at the Fermi level may be quite different.", "r²SCAN can give a metal moments that are too large, or that the real one lacks, and can choose the wrong order."], "structure": {"cell": {"a": 4.356, "c": 4.135}, "sites": [["Pa", "1a", 0, 0, 0], ["Ni", "2d", "1/3", "2/3", 0.5], ["H", "6i", 0.5, 0, 0.2452]], "relaxed_in": "r²SCAN", "starting_structure": "a calculated one from the Alexandria database"}, "values": {"mean_charges_e": {"Pa": 1.98, "Ni": 0.2, "H": -0.39}, "mean_basin_volumes_Å3": {"Pa": 19.9, "Ni": 10.9, "H": 4.4}}, "ground_state": {"method": "r²SCAN", "program": "our DFT code", "energy_above_hull_meV_per_atom": 0, "magnetic_order": "ferromagnetic"}, "notes_on_the_results": {"notes": ["The remaining notes are on the crystal's structure and ground state.", "Spin–orbit coupling takes the ground state's density of states at the Fermi level from 0.22 to 0.27 per eV per atom."]}, "run_times": {"this_property": ["Our DFT code, r²SCAN single point with Bader charges (9 atoms, 12×12×12 k-mesh, spin-polarised): 87 s on 4 vCPUs (Intel Xeon)."]}}